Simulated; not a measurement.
{"formula": "Sc5SbS4", "space_group": "Immm", "property": "surface energy and work function", "of": {"face": "(0 0 1)", "termination": "half a plane of ScSb, with S at 1.92 Å beneath it as cut"}, "method": {"name": "r²SCAN on a slab", "program": "dft", "known_error": "In our r²SCAN tests, work functions were 0.2 eV too low on average and up to 0.7 (37 faces of 16 crystals), and five elements' mean surface energies within 21% of measurement; compounds' are untested."}, "notes": ["The surface stress is rough: in our test on one face of a metal, it went from 0.8 to 1.9 N/m with the mesh and the thickness.", "The cut leaves half of one plane on each side, and a face that ends in a whole plane can have very different values.", "The cut breaks 9.8 Sc–S (2.69 Å) and 9.8 Sc–Sb (2.85 Å) bonds per nm², for the two new faces together.", "The slab is bare and stoichiometric. A learned potential (PET-OMat) chose its cut and starting positions, from which r²SCAN relaxed it. A reconstruction may have been missed, and no other thickness was tried.", "The values leave out spin–orbit coupling."], "values": {"surface_energy_J_per_m2": 0.62, "work_function_eV": 4.13, "tensile_surface_stress_averaged_over_directions_N_per_m": 2.1, "outer_atoms_move_out_from_slab_middle_A": {"Sc": -0.46, "Sb": 0.3}}, "structure": {"cell": {"a": 3.765, "b": 5.403, "c": 18.924}, "sites": [["Sc", "2a", 0, 0, 0], ["Sc", "4i", 0, 0, 0.1996], ["Sc", "4i", 0, 0, 0.3869], ["Sb", "2d", 0.5, 0, 0.5], ["S", "4j", 0.5, 0, 0.1017], ["S", "4j", 0.5, 0, 0.2947]], "relaxed_in": "r²SCAN", "starting_structure": "a calculated one from the Alexandria database", "slab": {"atoms": 40, "thickness_A": 18.9, "surface_cell": {"a": 5.4, "b": 7.53, "gamma": 90.0}}}, "ground_state": {"method": "r²SCAN", "program": "dft", "energy_above_hull_meV_per_atom": 81, "magnetic_order": "none"}, "run_times": {"this_property": ["The learned potential PET-OMat, first guess at the structure, which DFT may not use (10 atoms): 7 s on 4 vCPUs (Intel Xeon).", "The learned potential PET-OMat, screening and relaxations of candidate slabs, 3 runs (at most 112 atoms): from 35 s (1 face) to 4.2 min (14 faces) on 16 vCPUs, summing to 5.6 min.", "r²SCAN relaxation in a fixed cell (40 atoms, 20 k-points, cell with vacuum, 4 steps): 3.1 min on 4 vCPUs (Intel Xeon Platinum 8488C).", "r²SCAN relaxation in a fixed cell, 2 runs (cell with vacuum, 5 steps): 32 s (40 atoms, 35 k-points) and 85 s (60 atoms, 20 k-points) on 16 vCPUs (AMD EPYC).", "r²SCAN single point, 4 runs: from 51 s (10 atoms, 1,080 k-points) to 4.3 min (40 atoms, 45 k-points, cell with vacuum) on 4 vCPUs, summing to 12 min.", "r²SCAN single point, 2 runs (cell with vacuum): 46 s (40 atoms, 80 k-points) and 99 s (60 atoms, 48 k-points) on 16 vCPUs (AMD EPYC).", "Together these used 3.7 vCPU-hours.", "These runs were for 3 cuts of its faces together."]}}